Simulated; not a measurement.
{"formula": "Sc4Mg3Al", "space_group": "R-3m", "property": "electric field gradients and quadrupole couplings", "method": {"name": "r²SCAN", "program": "dft", "known_error": "In our tests on 74 crystals, 83 quadrupole couplings of various elements lay typically 10% from the measured ones, and within 25% four times in five, though small ones can be far off."}, "notes": ["The gradients are for atoms at rest. Vzz is the tensor's principal value of largest size. A coupling is the size of eQVzz/h, for the isotope's tabulated quadrupole moment Q (Stone, IAEA, INDC(NDS)-0833, 2021). A site's number counts its element's sites in the structure's order."], "values": {"sites": {"Sc1": {"Vzz_1e21_V_per_m2": 0.23, "asymmetry": 0.0, "isotope": "45Sc", "quadrupole_coupling_size_MHz": 1.25, "highest_NQR_line_MHz": 0.268}, "Sc2": {"Vzz_1e21_V_per_m2": -0.35, "asymmetry": 0.0, "isotope": "45Sc", "quadrupole_coupling_size_MHz": 1.86, "highest_NQR_line_MHz": 0.398}, "Mg1": {"Vzz_1e21_V_per_m2": -0.13, "asymmetry": 0.0, "isotope": "25Mg", "quadrupole_coupling_size_MHz": 0.636, "highest_NQR_line_MHz": 0.191}, "Mg2": {"Vzz_1e21_V_per_m2": 0.07, "asymmetry": 0.0, "isotope": "25Mg", "quadrupole_coupling_size_MHz": 0.355, "highest_NQR_line_MHz": 0.107}, "Al": {"Vzz_1e21_V_per_m2": -0.11, "asymmetry": 0.0, "Vzz_axis": "along c (towards a neighbouring Sc)", "isotope": "27Al", "quadrupole_coupling_size_MHz": 0.403, "highest_NQR_line_MHz": 0.121}}}, "structure": {"cell": {"a": 4.995, "c": 24.479}, "sites": [["Sc", "6c", 0, 0, 0.1282], ["Sc", "6c", 0, 0, 0.3786], ["Mg", "3a", 0, 0, 0], ["Mg", "6c", 0, 0, 0.2527], ["Al", "3b", 0, 0, 0.5]], "relaxed_in": "r²SCAN", "starting_structure": "a guess, made by putting other elements into a known structure and scaling its cell"}, "ground_state": {"method": "r²SCAN", "program": "dft", "energy_above_hull_meV_per_atom": 7, "magnetic_order": "none"}, "notes_on_the_results": {"notes": ["By Löwdin's projections, Al's p orbital along the axis of Vzz holds 1.07 electrons, and the two across it 1.06 each on average. These counts move charge from anions to cations, so they compare only between sites with like neighbours, and to about 0.03 electron. In our tests an imbalance of under 0.2 electron followed the gradient poorly.", "At Sc1, Sc2, Mg1 and Mg2, a coarser mesh of k-points may change the gradient by up to a quarter, or by 0.04 × 10²¹ V/m² where it is small."]}, "run_times": {"this_property": ["r²SCAN single point with electric field gradients, 2 runs (8 atoms): 8 s (1,323 k-points) and 11 s (2,704 k-points) on 16 vCPUs (Intel Xeon).", "r²SCAN single point (8 atoms, 500 k-points): 17 s on 4 vCPUs (Intel Xeon).", "Together these used 6.2 vCPU-minutes."]}}